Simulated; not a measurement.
{"property": "XPS core-level shifts at a defect", "host": "zinc-blende GaP", "formula": "GaP", "space_group": "F-43m", "defect": "N on a site of P next to O on a site of P", "symbol": "N_P–O_P(-1)", "charge": -1, "series": ["Core-level shifts of N in zinc-blende GaP", "Core-level shifts of O in zinc-blende GaP", "Core-level shifts of the host's atoms around a guest on a site of P next to O on a site of P in zinc-blende GaP"], "method": "Every value is calculated by DFT, and not measured, in the plane-wave PAW program VASP 6.6.1. The cell has 216 sites, on a lattice from r²SCAN in our DFT code, with one mean-value k-point, a cutoff of 410 eV, a finer grid for the density than usual and the PAW files Ga_GW, N, O and P_GW. The Ga that gets a hole has Ga_d_GW instead, whose d shell is in the valence, both with the hole and without, but not in the relaxation or the table of atoms. The start is the lowest state of this charge in an earlier search of many sites, shapes and spins, in r²SCAN and HSE06. Its relaxation is in the meta-GGA r²SCAN, as a closed shell. That state's bonds, charges and core levels are used to choose at most three atoms, within 5.5 Å of the defect. On that structure, r²SCAN, the screened hybrid HSE06 and the GGA PBEsol give each one's binding energy as the difference of two total energies (ΔSCF), without and with a whole core hole. Its electron leaves the cell, the valence electrons relax, and the atoms and the other core electrons are held. The hole has no spin, and there is no spin–orbit coupling. Such an energy holds a constant of the PAW file, so only its shift is given, from a reference in the same supercell. Our own code aligns each cell with the perfect one by its far atoms' core levels, and takes out the potential of a charged defect's images, as Kumagai and Oba's point charges (Phys. Rev. B 89, 195205) in the crystal's calculated static permittivity. Bader charges are from critic2, with the smooth valence density summed in the whole density's basins, so they can differ from all-electron ones. The warm-ups start from neutral atoms' density, which in a charged cell draws a harmless warning from VASP's mixer (BRMIX).", "definitions": "A positive shift is to a higher binding energy. It's that between two peaks of one sample, with one Fermi level, in the limit of few defects. A defect that moves the Fermi level also moves all the peaks together, which isn't counted. A charged defect's own potential is counted, with no screening by free carriers or by a nearby defect of the other sign. The initial-state part is from the Kohn–Sham core level in the ground state, and the screening part is the rest, which is negative where the electrons screen the hole better than at the reference. The final state is the one that an SCF with a closed shell reached, and there are no satellites, widths or intensities. Few atoms lie beside a dilute defect, so a shift doesn't show that its peak could be seen. A small v is a vacancy.", "lab_check": "This method missed its lab check, whose mark was a mean miss of 25%. On 36 shifts of a host's atom with one or two known bonds changed, r²SCAN's mean miss was 0.63 eV, or 56% of the measured shifts' mean size (59% in HSE06 and 52% in PBEsol). Of the 34 that were measured at 0.3 eV or more, it gave 33 the right sign and 1 almost no shift, but it gave the smaller shift of Si–H in silicon the wrong sign. All are lines of O, C, Si, Ge or As, so no metal's line was checked, and none was measured at a lone defect in a bulk crystal. They are of the same bond at a surface, at an interface or in a film, where its strain, screening and charge differ. Our shift was too large in 13 of the 14 where our defect was charged (mostly O–H), and too small in 15 of the 22 where it was neutral. On 6 shifts between two forms of a guest, mostly in heavily doped or implanted samples, r²SCAN's mean miss was 2.55 eV (89%), with every sign right. Most of that miss is from two shifts in SiO₂ between forms of opposite charge, which it made about 2.5 times too large.", "known_error": "In our tests in r²SCAN, a cell about twice as large moved 35 shifts at 16 charged defects by a mean 0.02 eV (1.5% of their mean size) and at most 0.08, and 12 shifts at 6 neutral ones by a mean 0.04 eV (6%) and at most 0.15, at a deep defect in silicon. A cutoff of 600 eV with harder PAW files for the light elements moved 20 shifts by a mean 0.01 eV (0.7%). Like atoms' core levels in the perfect cells differ by up to 0.04 eV, and mostly by under 0.01, so a shift of under 0.1 eV means little. Searching 61 defects again, with three times the random moves, found a lower state at 7 of their 183 stable charges (4%).", "notes": ["With one k-point, atoms that should be alike beside a deep defect in silicon can differ in their places and shifts, and the most shifted of them is the one given. This host has shown the same error."], "lines": [{"line": "N 1s", "atom": "N1", "which": "the defect's own N", "neighbours_in_r²SCAN": "4 Ga at 2.01 to 2.08 Å", "Bader_charge_in_r²SCAN_e": -1.36, "against": "the line of N_P(0) in the same crystal", "shift_eV": {"r²SCAN": -0.55, "HSE06": -0.57, "PBEsol": -0.51}, "agreement_between_methods": "The three methods agree on the sign. They span 0.06 eV, or 11% of their mean size.", "parts_in_r²SCAN_eV": {"initial_state": -0.56, "screening": 0.01}, "alignment_and_images_included_in_r²SCAN_eV": -0.23, "reference_sites_in_r²SCAN": [{"neighbours": "4 Ga at 2.05 to 2.06 Å", "Bader_charge_e": -1.36}]}, {"line": "O 1s", "atom": "O2", "which": "the defect's own O", "neighbours_in_r²SCAN": "3 Ga at 1.93 to 2.02 Å", "Bader_charge_in_r²SCAN_e": -1.17, "against": "the line of O_P(+1) in the same crystal", "shift_eV": {"r²SCAN": -1.08, "HSE06": -1.11, "PBEsol": -0.99}, "agreement_between_methods": "The three methods agree on the sign. They span 0.12 eV, or 11% of their mean size.", "parts_in_r²SCAN_eV": {"initial_state": -1.23, "screening": 0.15}, "alignment_and_images_included_in_r²SCAN_eV": -0.44, "reference_sites_in_r²SCAN": [{"neighbours": "3 Ga at 2.02 to 2.03 Å", "Bader_charge_e": -1.18}]}, {"line": "Ga 2p", "atom": "Ga6", "which": "the Ga whose bonds the defect changes most, or one of several such, which is on or near a site of its own, 2.0 Å from the nearest part of the defect", "neighbours_in_r²SCAN": "1 O at 2.02 Å, 2 P at 2.43 to 2.46 Å and 1 Ga at 2.62 Å", "Bader_charge_in_r²SCAN_e": 0.85, "against": "the line of Ga in the perfect crystal", "shift_eV": {"r²SCAN": -0.39, "HSE06": -0.35, "PBEsol": -0.38}, "agreement_between_methods": "The three methods agree on the sign. They span 0.04 eV, or 11% of their mean size.", "parts_in_r²SCAN_eV": {"initial_state": -0.48, "screening": 0.09}, "alignment_and_images_included_in_r²SCAN_eV": -0.27, "reference_sites_in_r²SCAN": [{"neighbours": "4 P at 2.36 Å", "Bader_charge_e": 0.8}]}], "structure_in_r²SCAN": {"shape": "One N lies on a 4-fold site of P, with 4 Ga at 2.01 to 2.08 Å. One O lies 0.72 Å from a 4-fold site of P, with 3 Ga at 1.93 to 2.02 Å. Those two atoms are 4.64 Å apart. Of the host's other atoms, these have drawn together: Ga–Ga from 3.86 to 2.62 Å.", "largest_force_eV_per_Å": 0.03, "triplet_above_the_closed_shell_at_this_structure_and_k_point_eV": 1.75, "references": {"N_P(0)": "One N lies on a 4-fold site of P, with 4 Ga at 2.05 to 2.06 Å.", "O_P(+1)": "One O lies 0.39 Å from a 4-fold site of P, with 3 Ga at 2.02 to 2.03 Å."}, "primitive_cell_Å": ["2.7260 -2.7260 0.0000", "-2.7260 0.0000 -2.7260", "2.7260 2.7260 0.0000"], "supercell_matrix": [[-3, -6, -3], [-3, 0, 3], [-3, 0, -3]], "nearest_image_Å": 16.4}, "run_times": ["r²SCAN relaxation in VASP, with core levels and a triplet's single point, 3 runs (216 atoms): 1,412 to 1,834 s each on 16 vCPUs (AMD EPYC).", "r²SCAN relaxation of the perfect cell in VASP, with core levels (216 atoms): 505 s on 16 vCPUs (AMD EPYC).", "r²SCAN single point in VASP, and its Bader charges in critic2, 4 runs (216 atoms): 823 to 1,510 s each on 16 vCPUs (AMD EPYC, Intel Xeon).", "r²SCAN single points without a core hole and with each, in VASP, from a semilocal warm-up, 6 runs (216 atoms): 912 to 1,678 s each on 16 vCPUs (AMD EPYC, Intel Xeon).", "HSE06 single point without a core hole, in VASP, from a semilocal warm-up, 6 runs (216 atoms): 1,713 to 3,381 s each on 16 vCPUs (AMD EPYC, Intel Xeon).", "HSE06 single point with a core hole, in VASP, from a semilocal warm-up, 7 runs (216 atoms): 1,736 to 3,196 s each on 16 vCPUs (AMD EPYC, Intel Xeon).", "PBEsol single points without a core hole and with each, in VASP, from a semilocal warm-up, 6 runs (216 atoms): 366 to 1,001 s each on 16 vCPUs (AMD EPYC, Intel Xeon).", "PBEsol single point without a core hole, in VASP, from a semilocal warm-up (216 atoms): 176 s on 16 vCPUs (Intel Xeon)."]}